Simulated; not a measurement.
{"formula": "CdZnMnTe3", "space_group": "Imm2", "property": "altermagnetism and spin splitting", "method": {"name": "r²SCAN+rVV10", "program": "dft", "known_error": "Its classing of a given order agreed with a second analysis for all 137 antiferromagnets in our tests, so it is as sure as the calculated order and structure."}, "notes": ["In the calculated order, spins are opposed in all of the Mn–Mn pairs at 4.43 Å and in none at 6.26 Å. The real crystal's pattern can be another.", "The values leave out spin–orbit coupling.", "The remaining notes are on the crystal's structure and ground state.", "Without a U, the gap in r²SCAN+rVV10 of a compound with moments on an open d shell can be several times too narrow.", "With spin–orbit coupling a gap in r²SCAN+rVV10 is usually too narrow, so it needn't be nearer the real one than the gap without.", "r²SCAN+rVV10 can choose the wrong magnetic order, or give one to a crystal that really has none."], "values": {"is_altermagnet": false, "largest_spin_moment_within_a_sphere_μB": 4.32}, "structure": {"cell": {"a": 4.419, "b": 4.432, "c": 19.05}, "sites": [["Cd", "2a", 0, 0, 0], ["Zn", "2a", 0, 0, 0.333], ["Mn", "2a", 0, 0, 0.6726], ["Te", "2b", 0, 0.5, 0.2556], ["Te", "2b", 0, 0.5, 0.591], ["Te", "2b", 0, 0.5, 0.91]], "relaxed_in": "r²SCAN+rVV10", "starting_structure": "a calculated one from the Materials Project"}, "ground_state": {"method": "r²SCAN+rVV10", "program": "dft", "energy_above_hull_meV_per_atom": 18, "magnetic_order": "antiferromagnetic"}, "notes_on_the_results": {"notes": ["It isn't an altermagnet, since a translation takes one spin's atoms to the other's, which makes the two spins' bands the same at every k-point. None of the orders that were searched is one."]}}